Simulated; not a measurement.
{"formula": "KBO2", "space_group": "R-3c", "property": "relaxed structure and ground state", "method": {"name": "revPBE", "program": "dft", "in_general": "The crystal is relaxed with density functional theory in a plane-wave PAW code, using revPBE, a GGA functional, with spin. DFT starts from a learned potential's guess (PET-MAD or PET-OMat) where that lies near the starting structure, and from the starting structure too where the guess goes far. A few collinear magnetic orders are tried wherever a moment survives, and the relaxation keeps the starting symmetry unless such an order lowers it. All this is at 0 K, for perfectly ordered crystals, without zero-point energy, spin–orbit coupling, a Hubbard U or long-range dispersion forces."}, "structure": {"cell": {"a": 13.042, "c": 7.886}, "sites": [["K", "18e", 0.4413, 0, 0.25], ["B", "18e", 0.112, 0, 0.25], ["O", "18e", 0.2138, 0, 0.25], ["O", "18e", 0.8926, 0, 0.25]], "relaxed_in": "revPBE", "starting_structure": "a measured one from the Crystallography Open Database", "before_relaxation": {"space_group": "R-3c", "cell": {"a": 12.76, "c": 7.34}, "sites": [["K", "18e", 0.4387, 0, 0.25], ["B", "18e", 0.1111, 0, 0.25], ["O", "18e", 0.2157, 0, 0.25], ["O", "18e", 0.8916, 0, 0.25]]}}, "values": {"volume_Å3_per_atom": 16.13, "density_g_per_cm3": 2.11, "formation_energy_eV_per_atom": -2.192, "band_gap_eV": 4.14, "least_direct_gap_eV": 4.14, "magnetic_order": "none"}, "measured": ["Measured at an unlisted temperature: a = 12.760 Å and c = 7.340 Å (Schneider and Carpenter, Acta Crystallographica B 26, 1189, 1970; COD 2106433). The relaxed volume is 12.2% larger. In the measured cell, the relaxed fractional coordinates put every atom within 0.04 Å of its measured place."], "notes_on_the_results": {"notes": ["Relaxed KBO₂: space group R-3c, 24 atoms in the primitive cell, 16.13 Å³ per atom, 2.11 g/cm³", "Neighbours: K has 7 O (4 at 2.87, 1 at 2.97 and 2 at 3.02 Å). B has 3 O (1 at 1.33 and 2 at 1.43 Å). O1 has 1 B at 1.33 Å and 5 K (2 at 2.87, 1 at 2.97 and 2 at 3.02 Å). O2 has 2 B at 1.43 Å (124° apart) and 2 K at 2.87 Å. The shortest K–B distance is 3.20 Å and K–K 3.59 Å.", "Formation energy: −2.192 eV per atom, from bcc K (space group Im-3m), α-rhombohedral B (space group R-3m) and O₂ molecules.", "Magnetism: no moments survive from a start with parallel spins.", "Band gap (revPBE): 4.14 eV, direct, at Γ."]}, "run_times": {"this_calculation": ["revPBE single point, 2 runs (24 atoms): 13 s (28 k-points, spin-polarised) and 13 s (5×5×5 k-mesh) on 4 vCPUs (AMD EPYC).", "revPBE relaxation, 2 runs (24 atoms): 9 s (3×3×3 k-mesh, 2 steps) and 19 s (28 k-points, 8 steps) on 4 vCPUs (AMD EPYC).", "revPBE single point with band energies (24 atoms, 3×3×3 k-mesh, bands at 44 k-points): 6 s on 16 vCPUs (Intel Xeon).", "revPBE single point with band energies (24 atoms, 3×3×3 k-mesh, bands at 9 k-points): 8 s on 4 vCPUs (AMD EPYC).", "Together these used 5.7 vCPU-minutes."]}}